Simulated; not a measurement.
{"formula": "RbBiCr4O14", "space_group": "P2_1/c", "property": "point defect", "of": {"defect": "Eu on Bi's site"}, "method": {"name": "r²SCAN supercell at one k-point, searched from several starting structures in PBEsol, corrected for its size, and set against HSE06's band edges", "program": "VASP 6.6.1, with our DFT code for the band edges and the permittivity, and pydefect 0.10.1 for the correction", "known_error": "Levels of a 4f shell weren't checked against measurement, but in r²SCAN Eu's lay 1.1 and 2.9 eV nearer the valence band, in two crystals, than an empirical model of spectra puts them; formation energies were 0.5 eV off for Schottky and Frenkel pairs, nearly all in halides, and a like calculation of neutral oxygen vacancies was 0.8 eV off."}, "notes": ["Charges from +2 to −2 were calculated, in a supercell of 160 atoms whose images lie 12.0 Å apart. There, at one mean-value k-point, away from Γ, VASP relaxed 17 defect structures with PBEsol, and then, with r²SCAN, the best at each charge that the defect held. A relaxation stops, often at its first step in the second functional, once it is predicted to gain under 4 meV more in the first or 8 meV in the second, and that gain is counted. One that runs out of steps may have up to 50 meV left. The size correction (after Kumagai and Oba) uses a static permittivity of 8 to 22 by axis.", "The band edges are HSE06's, by our DFT code, 3.4 eV apart. Aligned by the mean electrostatic potential, HSE06's valence-band top lies 0.57 eV below r²SCAN's, and its conduction-band bottom 0.41 eV above r²SCAN's, whose gap is 2.44 eV with the supercell's settings. These values leave out spin–orbit coupling, which narrows the ground state's gap by 0.06 eV. Unless it is said below, a deep level stays put while those edges move, so its depth changes by that edge's shift.", "Each charge's spin was set by Hund's rule. An electron that might trap itself beside it wasn't sought. Only the nearest neighbours are listed, so longer bonds may be left out."], "caution": "Some of these results are doubtful; see the notes after them.", "values": {"stable_charges": null, "transition_levels": null, "formation_energy_with_fermi_level_at_valence_band_top_eV": null, "formation_energy_with_fermi_level_in_mid_gap_eV": null}, "structure": {"cell": {"a": 8.88, "b": 17.04, "c": 8.3, "beta": 91.71}, "sites": [["Rb", "4e", -0.0029, 0.1234, 0.2639], ["Bi", "4e", 0.4913, 0.1245, 0.2911], ["Cr", "4e", 0.2341, 0.0518, 0.6315], ["Cr", "4e", 0.2695, 0.7033, 0.8377], ["Cr", "4e", 0.2846, 0.1845, 0.9159], ["Cr", "4e", 0.2984, 0.5589, 0.5871], ["O", "4e", 0.0566, 0.0476, 0.6387], ["O", "4e", 0.1267, 0.7066, 0.9466], ["O", "4e", 0.126, 0.2217, 0.8736], ["O", "4e", 0.1637, 0.5176, 0.4907], ["O", "4e", 0.2243, 0.6444, 0.6706], ["O", "4e", 0.2794, 0.1, 0.4705], ["O", "4e", 0.3035, 0.5369, 0.1335], ["O", "4e", 0.2933, 0.1607, 0.1086], ["O", "4e", 0.308, 0.7071, 0.2755], ["O", "4e", 0.3096, 0.1007, 0.7994], ["O", "4e", 0.3663, 0.5016, 0.7269], ["O", "4e", 0.4099, 0.6643, 0.9348], ["O", "4e", 0.4172, 0.2449, 0.8711], ["O", "4e", 0.4299, 0.5839, 0.4642]], "relaxed_in": "r²SCAN", "starting_structure": "a measured one from the Crystallography Open Database"}, "ground_state": {"method": "r²SCAN", "program": "our DFT code", "energy_above_hull_meV_per_atom": 1, "magnetic_order": "none"}, "notes_on_the_results": {"notes": ["The defect's levels aren't settled, since at a charge of +2, +1, −1 and −2 a run didn't finish or didn't settle.", "The study goes on without counting those runs of the defect, so none of the numbers below is settled. That leaves no calculated state at a charge of +2, +1, −1 and −2, though one there may be stable. It may lie far lower, so any formation energy below may be far too high, and any charge beyond those that were calculated is a guess. The states that are counted give no level in the gap.", "At a charge of 0, with six unpaired electrons and 97% of the atoms' spin on one Eu, it has 8 O at 2.36 to 2.46 Å, where Bi had 8 O at 2.35 to 2.51 Å.", "Formation energy, not settled: −0.25 eV with the Fermi level in mid-gap (−0.25 eV at the valence-band top and −0.25 eV at the conduction-band bottom), with chemical potentials, counted from the elements at 0 K, of −9.12 eV for Eu and −4.17 eV for Bi, in equilibrium with solid Bi₂Cr₄O₁₅, solid RbCr₃O₈ from the Materials Project, solid RbBiCr₂O₈ from the Materials Project and solid Eu₂Cr₃O₁₂ (structure by analogy). By these energies the crystal can't form from O₂ at 1000 K and 1 bar (−1.10 eV for O), so the growth that needs the least of that gas is taken, whether or not it is the best. Where the energy is below zero, the defect would form until it had moved the Fermi level.", "At a charge of +2, −1 and −2 at least one starting structure didn't settle, or rearranged the whole cell, and is left out. Where Eu has a partly filled d or f shell, its levels are less sure, since r²SCAN misplaces such a shell. Spin–orbit coupling is left out, though it is strong in the f shell of Eu.", "The remaining notes are on the crystal's structure and ground state.", "Without spin–orbit coupling, a wide gap in r²SCAN of an oxide of Bi is typically within about 10% of the measured edge of absorption."]}, "run_times": {"this_property": ["Our DFT code, r²SCAN single point (80 atoms, 8 k-points): 13 s on 16 vCPUs (AMD EPYC).", "Our DFT code, HSE06 single point with band energies (80 atoms, 4 k-points, bands at 3 k-points): 6.7 min on 32 vCPUs (AMD EPYC).", "Our DFT code, r²SCAN single point with band energies (80 atoms, 16 k-points, bands at 4 k-points): 65 s on 16 vCPUs (Intel Xeon).", "Our DFT code, r²SCAN DFPT Γ-point phonons, permittivity and Born charges with their ground state (80 atoms, 18 k-points, further k-points of its own for the field's response): 21 min on 16 vCPUs (AMD EPYC).", "pydefect, finite-size charge corrections, 9 runs: 2 to 5 s each on 4 vCPUs, summing to 33 s.", "Its runs, timed or not, include those on the perfect crystal, and any on an element, but not those behind its hull of competing phases."]}}